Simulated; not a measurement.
{"material": "amorphous Si₅₁H₂₉B₁₃O₇ at 1.870 g/cm³", "family": "covalent amorphous films", "design": {"base": "Si", "second": "O", "second_percent": 7, "third": "H", "third_percent": 29, "fourth": "B", "fourth_percent": 13, "packing": 85}, "nominal_atomic_percent": {"B": 13.0, "H": 29.0, "O": 7.0, "Si": 51.0}, "method": "One cell of this glass, which learned potentials quenched from the melt and DFT then relaxed. One cell's values scatter about the glass's. Springs hindered gas molecules from forming while it was hot, and O from bonding to C or H. The density is an input. So fast a quench leaves far more dangling bonds than a real film has, and the composition may really crystallise or unmix. VASP then calculated the cells in r²SCAN+rVV10 at one k-point, without spin. A cell counts as relaxed if no force is over 0.15 eV/Å. A learned potential proposes how the ions follow a strain or a field, and directions in which it slides are pinned. That can leave one cell's modulus a fifth too high. The moduli are Voigt's averages, an upper bound. Neighbours are counted within 0.4 Å of the sum of their covalent radii but not across four-membered rings, and their means are over the atoms other than hydrogen. The mean bond length averages each kind of bond's median, and leaves out bonds to hydrogen. The formation energy is from the elements' crystals and molecules, whose runs had their own cutoff and k-meshes, with no correction. The electrons' responses are plain r²SCAN's. The spectrum is of independent electrons on a finer mesh, with the empty bands raised by HSE06's shift. The index is at 633 nm, from ε∞ in a finite field, with that spectrum's dispersion. A defect's absorption can pull a cell's index below √ε∞.", "check_against_measurements": {"summary": "Against measurements on deposited films, at their measured densities, this method's mean error, and its root-mean-square error in a change, were: Young's modulus 15% high and 31% (9 cases, and 4 with no value); index 31% high and 76% (10 cases, and 7 with no value); dielectric constant κ 4% low and 23% (13 cases, and 1 with no value). Over amorphous materials of all sorts, they were 1% high and 2% for 50 bond lengths, and 1% high and 13% for 53 coordination numbers. The index did no better than predicting no change. No formation energy or thermal conductivity was compared.", "properties": {"Young's modulus": {"bar": "missed, with an error in a change of 31%, against a bar of 22% and 143% for predicting no change", "least_change_taken_as_resolved": "37%"}, "dielectric constant κ": {"bar": "missed, with an error in a change of 23%, against a bar of 15% and 40% for predicting no change", "least_change_taken_as_resolved": "27%"}, "mean bond length": {"bar": "missed, with an error in a change of 2.7% among films, against a bar of 2% and 22% for predicting no change", "least_change_taken_as_resolved": "4%"}, "mean coordination number": {"bar": "missed, with an error in a change of 13% (15% among films), against a bar of 10% and 69% for predicting no change", "least_change_taken_as_resolved": "17%"}}, "failed": {"refractive index": "an error in a change of 76%, against a bar of 3.5% and 18% for predicting no change"}}, "caution": "Some of these results are doubtful; see the notes after them.", "atoms_in_the_cell": {"B": 16, "H": 36, "O": 9, "Si": 63}, "density_g_per_cm3": 1.87, "youngs_modulus_gpa": 55.24, "mean_coordination": 3.898, "mean_bond_length_angstrom": 2.187, "formation_energy_ev_per_atom": -0.081, "pressure_gpa": -0.258, "bulk_modulus_gpa": 38.538, "shear_modulus_gpa": 21.902, "hse06_gap_between_levels_at_gamma_ev": 0.682, "failures": ["It gave no response to a field. Its ε∞ was very uneven or far too large, as a level in the gap can make it, and is left out."], "structure_from_the_learned_potential": {"cubic_cell_side_angstrom": 12.353, "positions_angstrom": {"B": [[7.491, 12.051, 9.55], [8.782, 5.104, 7.457], [4.964, 3.432, 11.034], [10.018, 11.908, 9.596], [6.907, 5.41, 7.772], [10.389, 8.089, 5.469], [8.833, 6.783, 10.936], [3.166, 6.074, 9.929], [1.958, 5.672, 8.75], [0.398, 2.574, 4.282], [10.348, 8.27, 7.917], [1.221, 0.259, 11.141], [1.057, 10.833, 11.05], [10.089, 3.257, 10.064], [8.92, 3.774, 6.207], [7.602, 3.925, 7.316]], "H": [[7.966, 6.202, 10.34], [2.139, 2.894, 6.647], [10.128, 9.244, 5.235], [7.794, 3.24, 5.999], [5.174, 5.932, 0.103], [9.39, 1.219, 7.432], [9.0, 6.102, 6.861], [9.137, 7.821, 10.412], [9.95, 7.763, 6.58], [6.226, 5.118, 8.714], [2.919, 6.064, 11.11], [9.185, 8.362, 8.21], [10.631, 2.266, 9.68], [0.8, 0.915, 10.192], [4.538, 5.426, 6.305], [4.204, 6.564, 9.585], [7.949, 9.526, 6.613], [10.95, 7.287, 8.281], [2.271, 3.248, 10.125], [6.98, 6.59, 7.621], [2.35, 0.609, 11.39], [2.972, 1.702, 8.479], [11.218, 2.789, 7.659], [7.668, 1.597, 0.36], [1.957, 1.262, 2.176], [2.304, 5.633, 7.544], [6.532, 11.354, 9.395], [12.085, 9.676, 2.96], [3.9, 3.694, 8.371], [0.936, 5.092, 8.967], [4.63, 0.586, 9.88], [5.1, 9.148, 8.221], [9.216, 10.956, 6.871], [9.461, 4.998, 8.428], [11.116, 1.95, 11.987], [12.143, 4.589, 6.182]], "O": [[8.712, 11.509, 9.35], [10.894, 11.896, 8.565], [11.106, 9.453, 7.836], [8.737, 3.257, 10.314], [10.425, 12.205, 10.857], [10.823, 4.363, 10.302], [6.193, 3.196, 10.585], [7.347, 0.992, 9.929], [7.235, 2.844, 8.122]], "Si": [[10.468, 5.701, 11.248], [6.85, 9.233, 5.673], [5.632, 3.649, 4.082], [10.304, 11.206, 12.197], [10.636, 10.895, 7.251], [2.308, 11.201, 3.627], [6.694, 3.907, 2.001], [10.991, 4.815, 1.034], [8.278, 9.525, 1.976], [3.569, 10.98, 1.666], [9.409, 7.563, 2.172], [1.708, 9.488, 5.226], [11.992, 11.733, 5.573], [2.756, 4.084, 1.636], [3.385, 4.23, 3.972], [0.675, 3.622, 0.502], [1.05, 7.8, 0.621], [1.524, 7.3, 7.202], [3.466, 4.044, 9.746], [11.938, 4.339, 4.717], [5.446, 9.582, 2.139], [10.123, 2.326, 6.771], [7.981, 7.203, 0.327], [5.964, 5.202, 5.924], [12.238, 7.349, 10.984], [11.596, 6.966, 1.909], [4.722, 3.056, 0.694], [6.915, 7.069, 4.783], [0.043, 7.812, 5.402], [3.846, 11.679, 6.821], [11.915, 9.635, 11.47], [8.05, 10.882, 0.122], [9.179, 3.617, 2.387], [9.204, 6.869, 4.366], [9.7, 1.368, 3.133], [11.235, 1.483, 4.953], [9.588, 4.588, 4.501], [7.406, 2.587, 9.696], [3.557, 6.63, 3.969], [12.334, 11.112, 3.3], [2.18, 6.33, 2.118], [5.408, 1.327, 3.773], [11.141, 0.095, 1.73], [3.482, 0.544, 4.887], [0.056, 1.353, 0.083], [4.852, 9.525, 6.796], [1.694, 7.593, 9.527], [3.572, 0.409, 8.857], [0.928, 2.327, 2.419], [2.168, 2.563, 5.192], [6.206, 6.02, 1.19], [4.781, 0.787, 1.484], [3.315, 7.988, 5.897], [2.911, 9.509, 10.244], [1.537, 11.136, 6.889], [1.821, 11.319, 9.247], [2.159, 9.847, 0.096], [7.068, 0.416, 1.038], [7.535, 0.366, 3.337], [5.502, 7.353, 2.951], [7.029, 10.469, 3.697], [0.457, 6.246, 3.725], [6.599, 9.117, 0.108]]}}, "structure_relaxed_by_dft": {"cubic_cell_side_angstrom": 12.353, "positions_angstrom": {"B": [[7.494, 12.045, 9.316], [8.771, 5.231, 7.509], [4.93, 3.45, 10.952], [10.096, 11.998, 9.687], [6.961, 5.622, 7.836], [10.365, 8.163, 5.469], [8.699, 6.552, 10.871], [3.104, 6.128, 9.889], [1.857, 5.634, 8.811], [0.418, 2.551, 4.236], [10.328, 8.363, 7.985], [1.216, 0.244, 11.19], [1.078, 10.782, 11.123], [10.043, 3.101, 10.045], [8.98, 3.953, 6.237], [7.512, 4.126, 7.197]], "H": [[7.82, 5.774, 10.568], [2.1, 2.82, 6.675], [10.113, 9.325, 5.237], [7.889, 3.427, 5.894], [5.19, 5.983, 0.061], [9.352, 1.317, 7.419], [8.955, 6.264, 6.943], [8.863, 7.473, 10.118], [9.971, 7.84, 6.598], [6.262, 5.277, 8.749], [2.952, 6.056, 11.088], [9.158, 8.501, 8.232], [10.636, 2.103, 9.781], [0.829, 0.854, 10.176], [4.64, 5.417, 6.334], [4.124, 6.619, 9.483], [7.976, 9.475, 6.592], [10.885, 7.349, 8.333], [2.237, 3.214, 9.908], [6.778, 6.754, 7.489], [2.344, 0.614, 11.455], [3.73, 1.684, 8.982], [11.204, 2.814, 7.763], [7.684, 1.651, 0.349], [2.019, 1.256, 2.127], [2.081, 5.635, 7.546], [6.709, 11.198, 9.008], [12.081, 9.674, 3.005], [3.897, 3.774, 8.226], [0.828, 5.082, 9.054], [4.789, 12.167, 10.082], [5.134, 9.135, 8.233], [9.214, 11.002, 6.992], [9.423, 5.054, 8.49], [11.106, 1.989, 12.1], [12.227, 4.574, 6.158]], "O": [[8.78, 11.674, 9.494], [10.942, 11.99, 8.62], [11.128, 9.516, 7.918], [8.673, 3.076, 10.128], [10.567, 12.162, 10.958], [10.756, 4.219, 10.331], [6.123, 3.139, 10.459], [7.077, 0.964, 9.518], [7.109, 2.995, 7.942]], "Si": [[10.39, 5.583, 11.228], [6.853, 9.202, 5.671], [5.65, 3.643, 4.031], [10.345, 11.169, 12.289], [10.651, 10.968, 7.329], [2.317, 11.202, 3.697], [6.7, 3.941, 1.943], [10.985, 4.766, 1.028], [8.377, 9.612, 2.037], [3.571, 10.983, 1.714], [9.466, 7.634, 2.112], [1.723, 9.478, 5.311], [12.006, 11.773, 5.628], [2.748, 4.037, 1.656], [3.394, 4.182, 3.973], [0.693, 3.637, 0.412], [1.063, 7.724, 0.549], [1.5, 7.312, 7.176], [3.417, 4.064, 9.604], [12.009, 4.321, 4.695], [5.432, 9.614, 2.166], [10.125, 2.441, 6.809], [7.989, 7.232, 0.255], [6.042, 5.172, 5.872], [12.168, 7.294, 10.944], [11.62, 6.923, 1.852], [4.71, 3.074, 0.638], [6.928, 7.066, 4.72], [0.007, 7.868, 5.381], [3.858, 11.661, 6.893], [11.931, 9.587, 11.505], [8.057, 10.954, 0.099], [9.2, 3.624, 2.396], [9.228, 6.935, 4.298], [9.701, 1.385, 3.187], [11.243, 1.515, 5.006], [9.667, 4.665, 4.476], [7.293, 2.565, 9.472], [3.522, 6.578, 4.0], [12.342, 11.101, 3.378], [2.142, 6.283, 2.09], [5.389, 1.313, 3.743], [11.154, 0.073, 1.819], [3.516, 0.545, 4.949], [0.032, 1.314, 0.141], [4.863, 9.511, 6.812], [1.604, 7.627, 9.507], [3.807, 0.206, 9.046], [0.94, 2.283, 2.365], [2.166, 2.526, 5.21], [6.202, 6.072, 1.166], [4.765, 0.811, 1.442], [3.338, 7.947, 5.929], [2.866, 9.519, 10.284], [1.546, 11.168, 6.968], [1.776, 11.464, 9.344], [2.182, 9.806, 0.158], [7.067, 0.469, 1.019], [7.537, 0.365, 3.328], [5.448, 7.369, 2.928], [7.03, 10.463, 3.704], [0.431, 6.27, 3.732], [6.682, 9.166, 0.184]]}}, "notes_on_the_results": {"known_limit": "A later test found that the cells of amorphous Si₅₁H₂₉B₁₃O₇ at 1.870 g/cm³ (a packing of 85) have partly unmixed. On average, Si is 80% of the atoms in a cell's richer half and 28% in the other, where a random mix would give about 58% and 44%. The means over the cells may therefore depend on their size, and needn't be a uniform film's. "}, "run_times": ["melt and quenches on learned NEPs in LAMMPS, and an anneal on PET-MAD-S 1.6, 6 runs (123 to 128 atoms): 5,357 to 6,788 s each on 4 vCPUs (AMD EPYC).", "r²SCAN+rVV10 relaxation in VASP, 6 runs (123 to 128 atoms): 951 to 1,667 s each on 16 vCPUs (AMD EPYC, Intel Xeon).", "r²SCAN response to a field in VASP, 4 runs (123 to 125 atoms): 1,006 to 3,491 s each on 16 vCPUs (AMD EPYC, Intel Xeon).", "r²SCAN+rVV10 force constants in VASP, 4 runs (123 to 125 atoms): 722 to 1,091 s each on 16 vCPUs (AMD EPYC, Intel Xeon).", "r²SCAN+rVV10 elastic constants in VASP, 6 runs (123 to 128 atoms): 1,241 to 2,057 s each on 16 vCPUs (AMD EPYC, Intel Xeon).", "HSE06 levels in VASP, 4 runs (123 to 125 atoms): 127 to 192 s each on 16 vCPUs (AMD EPYC).", "r²SCAN optical spectrum in VASP, 4 runs (123 to 125 atoms): 484 to 984 s each on 16 vCPUs (AMD EPYC, Intel Xeon)."]}